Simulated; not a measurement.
{"title": "Diffusion of Pt through RhAl, by Al vacancies", "series": ["Guests in RhAl, on the Al site", "Pt in intermetallic compounds, on a host atom's site"], "method": "Plane-wave PAW DFT in our DFT code, in a neutral periodic cell of the ideal crystal, of fixed size, at 0 K, with no zero-point energy or spin–orbit coupling. The learned potential PET-OMat-S 1.0 proposed starting structures, and gives none of the values. r²SCAN relaxed them with quicker settings: a 2×2×2 k-mesh, a smearing of 0.2 eV, coarser grids, larger cores for a host's late metals, and plane waves that fade out around 390 eV. r²SCAN's energies are single points at those structures, on a 8×8×8 mesh (interpolated from a coarser one) with that cutoff at 570 eV and a search for lower electronic and magnetic states, and are extrapolated from a smearing of 0.1 eV to none. PBEsol, RPBE and optB86b-vdW gave single points on the coarse mesh, with spin only where r²SCAN has moments and with those structures stretched to each one's own lattice, and take r²SCAN's correction for the mesh.", "search": "The potential found 14 forms and tried 71 paths between them. r²SCAN then made 14 relaxations, screened the saddles that could matter by single points, and made 6 climbing-image elastic bands, from bent starts. No saddle's vibrations were calculated. The search allows one vacancy, within 5.4 Å of the guest, and at most one host atom on a wrong site, so it leaves out clusters of vacancies. This is diffusion through the perfect lattice, while in a real film grain boundaries are often much faster.", "definitions": "The migration barrier is the highest saddle of the lowest path found on which the guest can travel without end, over the defect's lowest form. The pair has to travel as a whole, so the vacancy must also get round the guest, or leave it and come back. A binding energy is positive where the two attract. The activation energies are the highest saddle over the lone guest on its site, with and without the cost of making the vacancy, and hold at low temperature while few guests are paired. But where a vacancy costs less than the binding energy, most guests on these sites are paired in equilibrium, so the one with equilibrium vacancies counts from the pair, and equals the migration barrier. Clusters aren't allowed for. A guest that prefers another sort of site has to pay that difference too. A removed host atom goes to a reservoir at either of two limits. Each is where the host meets that pure element (face-centred cubic Rh; face-centred cubic Al) or, if that comes first, where the other element's vacancies cost nothing. Each method has its own limits, which are named as in r²SCAN. These are outer bounds, which ignore antisites, the host's other compounds and any that the guest would form. A relaxation volume is by how much the defect would swell a free crystal, and directions are on the conventional cell's three axes.", "known_errors": "Against measurements, the main method's activation energies with equilibrium vacancies, taken at a pure element's chemical potential or midway between the two and not at these records' narrower limits, were 51% off on average (2.25 eV, and at worst 101% too high, for Mo in MoSi₂) for 10 cases in TiC, ZrC, NbC, NiAl, MoSi₂, TiSi₂, CoSi₂ and TiN, and 9 were too high. That misses our mark for the values. The other functionals erred alike. The cell's size and the search's limits explain a part. The rest, which wasn't tested, is probably that real samples are off stoichiometry, and diffuse by clusters of defects or along boundaries. So diffusion in a real film may be many decades faster. The barrier wasn't checked apart from the other terms. In tests, a final mesh 1.6 times as dense moved 9 barriers by 0.01 eV on average (0.4% of their size, and 0.03 eV at most), and 21 vacancies' formation energies by 0.03 eV on average (1.4% of their size, and 0.13 eV at most). Cells of twice the size moved 14 barriers by 0.09 eV on average (3.0% of their size, and 0.39 eV at most), and 12 vacancies' formation energies by 0.07 eV on average (2.3% of their size, and 0.29 eV at most). VASP in our DFT code's place moved 7 barriers by 0.01 eV on average (0.3% of their size, and 0.02 eV at most), and 4 vacancies' formation energies by 0.01 eV on average (0.3% of their size, and 0.02 eV at most). The search can miss a lower path or form. Of 53 routes that a test searched again, twice as hard and with other potentials, 4 ended with a saddle or a resting form over 0.1 eV lower, and 2 with one that much higher, by up to 23% of the barrier. Binding energies are less sure in proportion. The denser mesh moved 7 of them by 0.03 eV on average (9% of their size, and 0.06 eV at most), and the larger cells moved 10 by 0.04 eV (10%, and 0.14 eV at most).", "doubts": ["Some of these results are doubtful; see the notes after them."], "host": {"name": "RhAl", "structure": "CsCl type", "space_group": "Pm-3m (221)", "r²SCAN lattice constants, Å": [2.979, 2.979, 2.979], "r²SCAN bulk modulus, GPa": 213, "supercell": "108 sites, at least 12.64 Å from their images", "formation energy, eV per atom": {"r²SCAN": -1.16, "PBEsol": -1.09, "RPBE": -1.06, "optB86b-vdW": -1.07}, "r²SCAN mean Bader charges, e": {"Rh": -2.14, "Al": 2.14}, "r²SCAN chemical potentials, in eV from the pure elements'": {"Rh-rich (where Al vacancies cost nothing)": {"Rh": -0.2, "Al": -2.13}, "Al-rich (where Rh vacancies cost nothing)": {"Rh": -1.99, "Al": -0.34}}}, "values": {"migration barrier, eV": {"r²SCAN": 2.54, "PBEsol": 2.52, "RPBE": 2.29, "optB86b-vdW": 2.35}, "vacancy's formation energy, eV": {"against pure Al": {"r²SCAN": 2.13, "PBEsol": 2.22, "RPBE": 1.89, "optB86b-vdW": 2.02}, "Rh-rich (where Al vacancies cost nothing)": {"r²SCAN": 0.0, "PBEsol": 0.05, "RPBE": 0.0, "optB86b-vdW": 0.0}, "Al-rich (where Rh vacancies cost nothing)": {"r²SCAN": 1.78, "PBEsol": 1.98, "RPBE": 1.59, "optB86b-vdW": 1.73}}, "activation energy with equilibrium vacancies, eV": {"Rh-rich (where Al vacancies cost nothing)": {"r²SCAN": 2.68, "PBEsol": 2.68, "RPBE": 2.42, "optB86b-vdW": 2.48}, "Al-rich (where Rh vacancies cost nothing)": {"r²SCAN": 4.46, "PBEsol": 4.61, "RPBE": 4.01, "optB86b-vdW": 4.21}}, "binding energy of the lowest pair, eV": {"r²SCAN": -0.14, "PBEsol": -0.12, "RPBE": -0.13, "optB86b-vdW": -0.13}, "activation energy at a fixed concentration of vacancies, eV": {"r²SCAN": 2.68, "PBEsol": 2.63, "RPBE": 2.42, "optB86b-vdW": 2.48}, "r²SCAN binding energy of a pair 5.16 Å apart, eV": -0.18, "the path's highest hop that moves the guest": {"in which": "the guest moves 2.1 Å", "its top over the lowest pair, eV": {"r²SCAN": 1.58, "PBEsol": 1.47, "RPBE": 1.39, "optB86b-vdW": 1.38}}, "directions": "That barrier is for travel in all three dimensions.", "agreement": "r²SCAN, PBEsol, RPBE and optB86b-vdW put the migration barrier from 2.29 to 2.54 eV, a spread of 10% of r²SCAN's value."}, "rates": {"about": "Each is log₁₀ of a rate in s⁻¹, as ν exp(−E/kT) with that functional's energy. ν is 6.6 THz, the frequency in a sine-shaped well of the limiting hop's r²SCAN height, length and mass. That leaves out the entropy and the number of equivalent hops, which can add two or more decades, and an error of 0.1 eV is 0.75 decades at 400 °C.", "one pair's passages over the highest saddle": {"100 °C": {"r²SCAN": -21.5, "PBEsol": -21.2, "RPBE": -18.1, "optB86b-vdW": -18.9}, "400 °C": {"r²SCAN": -6.2, "PBEsol": -6.0, "RPBE": -4.3, "optB86b-vdW": -4.8}, "800 °C": {"r²SCAN": 0.9, "PBEsol": 1.0, "RPBE": 2.1, "optB86b-vdW": 1.8}}}, "the lowest form, in r²SCAN": {"form": "The guest is on a site of Al, 0.02 Å from its centre. Empty site: Al (4.2 Å from the guest).", "guest's nearest atoms' distances, Å": {"Rh": [2.66, 2.66, 2.67, 2.67, 2.67, 2.67, 2.68, 2.68], "Al": [2.9, 2.9, 2.91, 2.92, 2.93, 2.93]}, "guest's Bader charge, e": -0.79, "guest's Bader volume, Å³": 17.2, "guest's moment, μB": 0.0, "relaxation volume, Å³": -1.8, "atoms around the guest (x y z from it, Å)": "Rh 1.53 -1.55 1.53; Rh 1.53 1.55 1.53; Rh 1.53 1.53 -1.56; Rh -1.56 1.53 1.54; Rh 1.53 -1.54 -1.56; Rh -1.56 -1.54 1.54; Rh -1.55 1.54 -1.55; Rh -1.55 -1.54 -1.55; Al 0.01 2.90 0.01; Al 0.01 -2.90 0.01; Al 2.91 0.00 0.05; Al 0.05 0.00 2.91; Al -0.01 0.00 -2.93; Al -2.93 0.00 -0.01"}, "the highest saddle, in r²SCAN": {"on a hop in which": "an atom of Al moves 2.91 Å", "that atom's nearest atoms' distances, Å": {"Rh": [2.29, 2.35, 2.37], "Pt": [2.33]}, "guest's nearest atoms' distances, Å": {"Al": [2.33, 2.45, 2.46, 2.5, 2.52, 2.66], "Rh": [2.64, 2.74, 2.96, 2.96, 3.02]}, "guest's Bader charge, e": -2.48, "guest's Bader volume, Å³": 24.0, "guest's moment, μB": 0.0, "relaxation volume, Å³": 5.4, "atoms around the guest (x y z from it, Å)": "Al 1.89 1.37 0.06; Al -1.21 -1.47 1.54; Al -1.17 -1.47 -1.58; Al -1.16 1.61 1.51; Al -1.16 1.61 -1.54; Rh 1.86 -1.28 -1.38; Al 1.88 -1.33 1.33; Rh -2.74 0.08 -0.01; Rh 0.29 -2.94 0.01; Rh 0.35 0.07 2.94; Rh 0.31 0.11 -3.00; Rh 0.29 3.12 -0.02"}, "path": {"about": "Energies here are r²SCAN's with the quicker settings, over form A, which is the lowest with the final ones. These hops can be repeated without end, and each round advances the guest by 4.21 Å along [0 1 -1] on average.", "forms": {"A": {"energy, eV": 0.0, "form": "The guest is on a site of Al, 0.02 Å from its centre. Empty site: Al (4.2 Å from the guest)."}, "B": {"energy, eV": 0.12, "form": "The guest is on a site of Al, 0.03 Å from its centre. Empty site: Al (3.0 Å from the guest)."}, "C": {"energy, eV": 1.18, "form": "The guest is on a site of Al, 0.41 Å from its centre. Empty or shared site: Rh (2.2 Å from the guest). An atom of Rh (3.5 Å from the guest) stands on a site of Al."}, "D": {"energy, eV": 0.45, "form": "The guest is on a site of Rh, 0.1 Å from its centre. Empty or shared site: Al (2.5 Å from the guest). An atom of Rh (2.7 Å from the guest) stands on a site of Al."}, "E": {"energy, eV": 0.67, "form": "The guest is on a site of Rh, 0.08 Å from its centre. Empty or shared site: Al (2.6 Å from the guest). An atom of Rh (2.6 Å from the guest) stands on a site of Al."}}, "hops": [{"from": "A", "to": "B", "in which": "an atom of Al moves 2.87 Å", "top, eV": 2.0}, {"from": "B", "to": "A", "in which": "an atom of Al moves 2.87 Å", "top, eV": 2.0}, {"from": "A", "to": "C", "in which": "an atom of Rh moves 2.19 Å", "top, eV": 1.72}, {"from": "C", "to": "D", "in which": "the guest moves 2.1 Å", "top, eV": 1.58}, {"from": "D", "to": "E", "in which": "an atom of Al moves 2.91 Å", "top, eV": 2.52}, {"from": "E", "to": "D", "in which": "an atom of Al moves 2.91 Å", "top, eV": 2.52}, {"from": "D", "to": "C", "in which": "the guest moves 2.1 Å", "top, eV": 1.58}, {"from": "C", "to": "A", "in which": "an atom of Rh moves 2.19 Å", "top, eV": 1.72}]}, "notes_on_the_results": {"doubts": ["A host atom's hop limits the path, and atoms can take wrong sites well under its top. Cycles with two host atoms on wrong sites weren't tried, so the barrier is an upper bound."]}, "run_times": ["r²SCAN relaxation of the perfect supercell, in our DFT code (108 atoms): 87 s on 16 vCPUs (AMD EPYC).", "r²SCAN single points at the full cutoff, on the fine mesh with a search for lower electronic states, and on the coarse mesh, in our DFT code, 7 runs (107 to 108 atoms): 49 to 60 s each on one H100.", "single points in PBEsol, RPBE, optB86b-vdW, in our DFT code, 4 runs (107 to 108 atoms): 10 to 29 s each on one H100.", "relaxations of a reference crystal or molecule in each functional, in our DFT code, 8 runs (1 to 2 atoms): 6 to 71 s each on 8 vCPUs (AMD EPYC, AMD EPYC 9755, Intel Xeon).", "a search for forms and paths with the learned potential PET-OMat-S 1.0, which only proposes structures (107 atoms): 427 s on 8 vCPUs (AMD EPYC).", "a stretch of the search for the lowest path, which is many r²SCAN relaxations and elastic bands, in our DFT code (107 atoms): 143 s on one H100.", "a search for single sites' forms with the learned potential PET-OMat-S 1.0, which only proposes structures, 2 runs (107 to 108 atoms): 59 to 154 s each on 4 vCPUs (AMD EPYC, Intel Xeon).", "r²SCAN relaxations of one site, in our DFT code, 2 runs (107 to 108 atoms): 40 to 57 s each on 8 vCPUs (AMD EPYC, AMD EPYC 9755)."]}